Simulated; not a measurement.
{"formula": "Sc4CoBi", "space_group": "C2/c", "property": "a calculation that gave no result", "of": {"calculation": "the spins' linear response", "settings": {"transition": "Curie", "functional": "r2SCAN"}}, "method": {"name": "the spins' linear response, for the crystal as relaxed in r²SCAN", "program": "dft"}, "notes": ["The remaining notes are on the crystal's structure and ground state.", "r²SCAN puts the magnetic metals Cr, Fe and Co too low in energy beside many of their compounds, so one that has been made can seem unstable, most of all where that element is among its competing phases."], "caution": "The crystal's structure or ground state is in some doubt; see the notes after the results.", "structure": {"cell": {"a": 8.368, "b": 12.502, "c": 5.614, "beta": 112.78}, "sites": [["Sc", "8f", 0.1063, 0.1632, 0.0664], ["Sc", "8f", 0.2298, 0.4286, 0.3554], ["Co", "4e", 0, 0.9998, 0.25], ["Bi", "4e", 0, 0.6291, 0.25]], "relaxed_in": "r²SCAN", "starting_structure": "a calculated one from the Alexandria database"}, "ground_state": {"method": "r²SCAN", "program": "dft", "energy_above_hull_meV_per_atom": 40, "magnetic_order": "ferromagnetic", "kind_of_order_is_decided_in_this_method": false}, "notes_on_the_results": {"notes": ["The calculation in r²SCAN gave no ordering temperature. The response couldn't be completed, as happens where a moment dies on the finer mesh or the state is unstable, so there are no values.", "The remaining notes are on the crystal's structure and ground state.", "The magnetic order is undecided, since the lowest states are too close to rank with confidence. DFT often gives a metal weak moments that the real one lacks, so this one's may not be real."]}, "run_times": {"this_calculation": ["r²SCAN single point (12 atoms, 60 k-points, spin-polarised, light settings): 53 s on 4 vCPUs (AMD EPYC).", "r²SCAN single point with exchange couplings, stopped by an error (12 atoms, 360 k-points, spin-polarised): 18 min on 16 vCPUs (AMD EPYC).", "Together these used 5.0 vCPU-hours."]}}